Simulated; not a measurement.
{"material": "amorphous Zr₅₀Nb₃₅Ti₁₅ oxide", "nominal_atomic_percent": {"Nb": 11.02, "O": 68.5, "Ti": 4.72, "Zr": 15.75}, "how_its_cells_were_made": "The learned potential PET-MAD-S 1.6 cooled 6 melts of about 100 atoms (starting temperature 3600 to 4100 K) at 79 to 90 K/ps, with its pressure corrected to DFT's, to 45% of their starting temperature, and then to 300 K in a few ps. VASP, in r²SCAN+rVV10 without spin, then relaxed each glass's atoms and volume at 0 K. Springs kept the hot anions from pairing. So fast a quench leaves more disorder than a real glass has, and the composition may really crystallise or unmix.", "cell": "Number 2 of 6. One cell's values scatter about the glass's.", "atoms_in_the_cell": {"Nb": 12, "O": 68, "Ti": 4, "Zr": 15}, "structure": {"method": "A learned potential's quench, last relaxed in r²SCAN+rVV10 by our DFT code.", "cubic_cell_side_angstrom": 10.767, "positions_angstrom": {"Nb": [[9.44, 1.91, 2.41], [1.99, 4.91, 3.25], [6.51, 7.94, 1.49], [2.78, 3.32, 10.2], [7.85, 3.87, 8.24], [9.31, 1.08, 6.64], [8.53, 6.67, 10.06], [10.43, 4.04, 0.39], [9.23, 0.85, 9.94], [0.72, 7.04, 1.34], [2.04, 10.19, 5.92], [5.58, 4.8, 10.59]], "O": [[5.48, 7.65, 5.51], [10.32, 6.03, 0.16], [9.07, 5.0, 7.36], [0.9, 3.59, 9.8], [9.39, 4.08, 2.1], [0.42, 5.65, 6.29], [8.87, 4.58, 9.9], [3.21, 2.63, 8.61], [7.02, 3.78, 3.74], [3.81, 5.44, 2.54], [0.15, 0.09, 5.82], [2.68, 6.19, 4.71], [9.26, 2.43, 0.25], [5.62, 10.39, 4.62], [9.48, 7.46, 8.66], [5.36, 2.26, 6.23], [5.3, 6.76, 0.36], [8.06, 2.86, 6.29], [7.57, 1.45, 2.36], [2.45, 7.45, 0.84], [10.63, 2.39, 6.76], [2.73, 0.75, 4.47], [1.41, 9.22, 4.37], [9.29, 0.15, 1.12], [4.46, 3.39, 0.66], [9.56, 2.46, 4.16], [4.04, 0.33, 2.02], [6.31, 3.53, 9.37], [6.46, 4.71, 6.97], [5.0, 4.73, 4.71], [2.62, 1.56, 0.09], [0.67, 6.37, 3.12], [3.34, 9.37, 10.14], [8.16, 6.72, 1.31], [1.88, 10.15, 1.57], [0.02, 8.42, 10.75], [0.02, 0.43, 2.98], [5.17, 1.91, 3.64], [7.59, 0.15, 10.05], [6.53, 4.52, 1.4], [2.98, 8.61, 6.23], [8.7, 2.12, 8.49], [8.93, 5.51, 4.77], [4.44, 8.31, 2.54], [0.24, 8.24, 6.69], [1.04, 3.88, 4.41], [1.37, 4.92, 1.29], [1.71, 7.47, 8.72], [5.63, 9.61, 0.77], [0.52, 2.43, 1.63], [0.23, 10.75, 10.09], [6.95, 5.91, 9.19], [3.69, 5.16, 9.94], [2.95, 3.12, 2.81], [5.18, 8.0, 8.69], [8.9, 8.22, 4.9], [9.53, 10.57, 8.08], [3.6, 0.41, 6.77], [7.15, 9.19, 2.81], [3.71, 6.25, 7.57], [6.38, 6.61, 3.04], [10.51, 8.55, 2.36], [7.54, 7.51, 6.92], [7.46, 8.27, 10.41], [1.65, 10.25, 7.94], [5.01, 0.45, 9.18], [8.51, 0.01, 5.22], [6.81, 10.04, 7.27]], "Ti": [[0.07, 9.96, 1.14], [4.53, 1.0, 5.24], [3.62, 9.44, 1.24], [6.3, 3.58, 5.49]], "Zr": [[5.03, 3.74, 2.75], [7.1, 9.14, 5.55], [0.26, 9.0, 8.73], [3.49, 7.24, 9.6], [4.49, 6.82, 3.94], [9.44, 6.9, 6.43], [10.27, 9.6, 4.27], [10.13, 3.95, 5.6], [2.01, 6.87, 6.62], [6.05, 0.18, 2.59], [3.14, 0.53, 8.97], [8.03, 5.33, 2.98], [2.11, 1.29, 2.48], [5.73, 6.62, 7.26], [6.25, 9.72, 9.16]]}}, "density": {"method": "The volume that VASP's r²SCAN+rVV10 gave after the learned potential's quench.", "known_error": "It was 4% from the measured density (root mean square) in 45 oxide glasses and dense films.", "g_per_cm3": 5.01}, "thermal_conductivity": {"method": "Calculated by the harmonic theory of Allen and Feldman, in r²SCAN+rVV10 without spin, by our plane-wave PAW DFT code. That relaxed the cell's atoms again at its volume, to 0.003 eV/Å, and found its force constants by perturbation theory, at 500 eV and Γ. They were interpolated to 4×4×4 wavevectors, with the long-ranged forces of the Born charges. A mode's diffusivity sums its couplings to the others by the heat flux, and we gave that sum's delta function a Gaussian's standard deviation of 1.2 meV, which is four spacings of the lower half of the modes. The modes have Bose–Einstein statistics, and the structure is frozen at every temperature. Anharmonicity, the long free paths of sound waves, any electrons' heat and a film's interfaces are left out.", "known_error": "It usually reads low, and it failed its check on films. For about 55 bulk oxide glasses at room temperature, it gave a median 0.8 of the measured value, and 0.65 to 1.1 for eight in ten. About a quarter of those were measured as diffusivities, which we multiplied by our own heat capacities. For 19 oxide and nitride films the median was 0.8 too, but that range was 0.5 to 1.6, and it predicted the changes between one laboratory's films no better than assuming none. In–Zn and In–Ga–Zn oxides read 0.45 to 0.75, and no oxide of Hf or Zr could be checked. Other temperatures are nearly unchecked, and the cold values can be much lower still, as Si₃N₄'s was at 100 K.", "at_300_k_w_per_m_k": 0.943, "along_x_y_and_z_at_300_k_w_per_m_k": [0.937, 0.973, 0.917], "by_temperature_w_per_m_k": {"100 K": 0.439, "150 K": 0.631, "200 K": 0.771, "250 K": 0.871, "300 K": 0.943, "400 K": 1.03, "500 K": 1.08, "600 K": 1.11}}, "dielectric_response": {"method": "Perturbation theory in r²SCAN+rVV10 by our DFT code, on a shifted 2×2×2 mesh, with the ions' part from the harmonic modes at Γ. One soft mode can dominate that part in a cell.", "known_error": "These weren't themselves checked against measurements. In 356 oxide cells both constants were a median 2% above those of a method in VASP, whose static constant erred by about 25% against measured oxides. That one was 1.6 to 1.8 times too high for five of nine films with much La or Zr, and only 0.4 to 0.6 of the four highest measured constants, those of Nb₂O₅, SrTa₂O₆, LaLuO₃ and a bismuth borate.", "electronic_dielectric_constant": 4.92, "static_dielectric_constant": 22.5, "mean_born_charges_e": {"Nb": 5.95, "O": -2.55, "Ti": 4.93, "Zr": 5.47}}, "run_times": ["r²SCAN+rVV10 relaxation, perturbation theory with a field and Allen–Feldman sums in our DFT code (99 atoms): 539 s on 16 vCPUs (AMD EPYC)."]}